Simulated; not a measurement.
{"capacitor": "A film of wurtzite ZnO (0001), 8 cation planes thick, at the polar bulk's lattice, between Ti-ended TiC(111) electrodes", "model": "It's a periodic stack at 0 K, which starts as one domain with abrupt, coherent interfaces, though the search may move their outermost anions. One slab of the electrode joins the film's top to the next image's bottom, which shorts the capacitor. The cell's area is 9.0 Å², each plane has 1 of the film's cations, and the electrodes are strained onto it. Unless a change is named, the film starts stoichiometric, in whole bilayers. Polarisation is counted from the flat, layered form's, so it points to the metal-polar face.", "method": "Plane-wave PAW DFT in VASP 6.6.1 at 520 eV, with 14 irreducible k-points, Gaussian smearing of 0.15 eV and no spin. For each face the learned potential PET-MAD proposed structures, from a basin-hopping search of the registry and the outermost atoms' places, at one orientation of the electrode. The whole stack's atoms and its third cell vector were then relaxed in r²SCAN+rVV10, with PET-MAD proposing the steps. Every other method is a single point on that structure. A barrier is the distance from the Fermi level to the film's band edge, extrapolated to its outermost cations along the straight line of the electrostatic potential at its middle's atoms, whose slope is the field. In a polar (001) fluorite that line is fitted with a tail from each face, which falls to 31% a plane, so its field is the one that the middle would have without the faces' distortions. r²SCAN+rVV10's edges are those of a crystal that repeats the film's middle, on a Γ-centred mesh and without spin–orbit coupling. Each other method's edges are those, moved by its difference from r²SCAN+rVV10 in the bulk. r²SCAN+rVV10, PBEsol, LDA and RPBE, whose gaps are too small, are each self-consistent in the whole stack. The values with HSE06's edges keep r²SCAN+rVV10's potential and Fermi level in the stack. The polarisation is the Berry phase of the crystal that repeats the middle, and the displacement field adds the electrons' response to the film's field, by PBEsol's optical permittivity. A layer's offset is null where it lacks a fifth or more of the bulk's anions. A contact is a pair within 1.2 times the sum of its covalent radii, and isn't a bond where anions lie between two metals.", "known_errors": "These ideal interfaces miss our marks against measured ones, which are rough, oxidised and full of defects. Our 52 barriers with HSE06's edges are a mean of 0.6 eV (28%) off, counting three that we couldn't calculate as wholly wrong, and their changes between electrodes 0.47 eV (94%), with 71% of signs right. In GaN the Fermi level always came out too near the valence band, by up to 1.2 eV. In our own tests, HSE06 in the whole stack differed from its edges alone by a mean of 0.15 eV, and by up to 0.7 (25%). An electrode twice as thick moved two stacks' barriers by up to 0.07 eV (3%), and Quantum ESPRESSO matched VASP's PBEsol barriers to a mean of 0.01 eV (under 1%). The barriers' changes on switching also miss our mark. Eight are a mean of 0.7 eV (130%) from measured ones, which is worse than guessing no change. SrRuO₃'s screening length on BaTiO₃ is 2.1 and 3.4 times two measured ones. An electrode twice as thick moved two stacks' changes by 0.05 eV (14 and 10%). Faces of nearly the same energy can have very different barriers, and the search can miss a lower one. Between HfO₂, Hf₀.₅Zr₀.₅O₂ and ZrO₂ on one electrode, beyond the usual shift between those films, 30% of the barriers differed by over 0.25 eV (14% of their mean), and the worst by 2.5 eV, which can reverse the change on switching. So such a difference may come from the face that was found, and not from the film or electrode.", "numerical_checks": "The relaxation took 12 DFT points, and left a largest force of 0.022 eV/Å. A single point with spin ended with no moment over 0.05 µB. A finer k-mesh moves PBEsol's barriers by up to 0.120 eV (16.9% of its gap), and the voltage across the film from 1.373 to 1.417 V (by 3%).", "doubts": ["The electrode is strained by up to 5.7%.", "Some of these results are doubtful; see the notes after them."], "the_film's_bulk": {"lattice": "stress-free", "atoms_in_its_cell": 4, "that_cell's_r²SCAN+rVV10_edges_A": [3.227, 3.227, 5.199], "angles_deg": [90.0, 90.0, 120.0], "gaps_eV": {"r²SCAN+rVV10": 1.19, "PBEsol": 0.71, "LDA": 0.76, "RPBE": 0.91, "HSE06": 2.55}, "the_polar_phase's_r²SCAN+rVV10_polarisation_across_the_film_uC_per_cm2": 85.2, "its_PBEsol_optical_permittivity": 4.97}, "the_electrodes": {"crystal": "rock-salt TiC", "face": "Ti-ended TiC(111)", "r²SCAN+rVV10_bulk_a_b_c_A": [4.319, 4.319, 4.319], "principal_strains_to_fit_the_film_percent": [5.7, 5.7], "atomic_planes": 7, "atoms_in_its_first_plane": {"Ti": 1}}, "on_switching": {"about": "The downward state is the upward one inverted. Each polarity has its own lowest interfaces, so these include any change in their bonding or registry, which a real electrode may not follow. The effective screening length is ε₀ times the barrier's change over the displacement field's, and is negative where that bonding outweighs the imperfect screening.", "either_electrode": {"electron_barrier_with_the_polarisation_pointing_away_less_towards_it_eV": {"r²SCAN+rVV10": -1.63, "PBEsol": -1.37, "LDA": -1.38, "RPBE": -1.42, "the_methods_agree_in_sign": "yes", "PBEsol_on_a_finer_k-mesh": -1.42}, "r²SCAN+rVV10_effective_screening_length_A": -0.077}}, "polarised_upwards": {"outcome": "It stays polar, with 106% of the bulk's polarisation across its middle.", "between_the_outermost_cation_planes_A": 17.73, "barriers_at_the_bottom_and_top_eV": {"HSE06's edges on r²SCAN+rVV10's line-up": {"for_electrons": [-0.78, 0.85], "for_holes": [3.33, 1.69]}, "r²SCAN+rVV10": {"for_electrons": [-1.23, 0.41], "for_holes": [2.41, 0.77]}, "PBEsol": {"for_electrons": [-1.35, 0.03], "for_holes": [2.05, 0.67]}, "LDA": {"for_electrons": [-1.31, 0.06], "for_holes": [2.06, 0.69]}, "RPBE": {"for_electrons": [-1.23, 0.19], "for_holes": [2.14, 0.71]}, "PBEsol_on_a_finer_k-mesh": {"for_electrons": [-1.47, -0.05], "for_holes": [2.17, 0.75]}}, "upward_field_in_the_film_MV_per_cm": {"r²SCAN+rVV10": 9.2, "PBEsol": 7.7, "LDA": 7.8, "RPBE": 8.0}, "r²SCAN+rVV10_in_the_middle": {"upward_polarisation_of_its_structure_at_no_field_uC_per_cm2": 89.9, "upward_displacement_field_uC_per_cm2": 94.0, "strain_across_the_film_percent": 0.5}, "r²SCAN+rVV10_cation_planes_from_the_bottom": {"height_A": [0.0, 2.62, 5.23, 7.85, 10.46, 13.07, 15.78, 17.73], "cations'_offset_above_their_layer's_anions_A": [0.73, 0.7, 0.68, 0.66, 0.66, 0.66, 0.76, -1.94], "that_offset_in_the_bulk_A": [0.63, 0.63, 0.63, 0.63, 0.63, 0.63, 0.63, 0.63], "states_at_the_Fermi_level_per_eV_and_cation": [0.011, 0.0077, 0.0034, 0.0013, 0.00057, 0.0027, 0.049, 0.082], "cations'_mean_Bader_charge_e": [1.23, 1.24, 1.26, 1.26, 1.26, 1.27, 0.88, 0.37]}, "r²SCAN+rVV10_interfaces": {"bottom": {"outermost_cations_to_the_electrode's_first_plane_A": 2.68, "that_plane's_buckling_A": 0.0, "outermost_non-metals'_heights_beyond_those_cations_A": {"O": [0.73]}, "contacts_from_the_film_to_the_electrode": [{"pair": "O–Ti", "per_nm2": 11.1, "shortest_and_mean_A": [1.95, 1.95]}, {"pair": "Zn–Ti", "per_nm2": 33.3, "shortest_and_mean_A": [3.26, 3.27]}], "Bader_charge_of_the_electrode's_nearer_half_e_per_nm2": 5.23, "outermost_non-metals'_mean_Bader_charges_e": {"O": -1.31}, "search": "Of 192 structures relaxed on PET-MAD, no other was distinct and low enough to try in DFT."}, "top": {"outermost_cations_to_the_electrode's_first_plane_A": 3.01, "that_plane's_buckling_A": 0.0, "outermost_non-metals'_heights_beyond_those_cations_A": {"O": [1.94]}, "contacts_from_the_film_to_the_electrode": [{"pair": "O–Ti", "per_nm2": 33.3, "shortest_and_mean_A": [2.14, 2.15]}], "the_film_is_reconstructed_here": "Its outermost cations lie up to 1.9 Å from the bulk's sites.", "this_face_has_reacted": "The electrode took 1 of the film's O in each cell, against 1 of its cations in a plane.", "Bader_charge_of_the_electrode's_nearer_half_e_per_nm2": 10.48, "outermost_non-metals'_mean_Bader_charges_e": {"O": -1.31}, "search": "Of 192 structures relaxed on PET-MAD, no other was distinct and low enough to try in DFT."}}, "r²SCAN+rVV10_structure": {"formula": "Zn8O8Ti4C3", "cell_A": [[3.227, 0.0, 0.0], [-1.614, 2.795, 0.0], [-1.483, 0.97, 30.426]], "atoms_x_y_z_A": "Ti 1.50 2.79 -4.97; C 1.50 0.93 -3.59; Ti -0.11 1.86 -2.68; O -0.10 1.86 -0.73; Zn 3.12 0.00 0.00; O 1.52 2.79 1.92; Zn 1.52 0.92 2.62; O 1.54 0.92 4.56; Zn 1.54 2.78 5.23; O 3.18 0.00 7.18; Zn 1.57 0.93 7.85; O 1.57 0.95 9.80; Zn 3.19 0.01 10.46; O 3.19 0.03 12.41; Zn 1.58 0.96 13.07; O 1.58 0.96 15.02; Zn 3.20 0.03 15.78; Zn 0.02 1.93 17.73; O 0.01 1.90 19.67; Ti 0.01 0.04 20.74; C 1.63 0.97 21.85; Ti 0.01 1.90 23.13; C 0.01 0.03 24.32"}}, "notes_on_the_results": {"doubts": ["In this stack, the top face reacted in the search and isn't abrupt, as the electrode took 1 of the film's O in each cell, against 1 of its cations in a plane.", "In this stack, a finer k-mesh moves PBEsol's barriers by up to 0.120 eV (16.9% of its gap), and the voltage across the film from 1.373 to 1.417 V (by 3%).", "In this stack, in r²SCAN+rVV10 a band edge at a face is within 0.3 eV of the Fermi level or past it, so carriers may spill into the film and screen it more than they would with the true gap."]}, "run_times": ["r²SCAN+rVV10 relaxation of the film's bulk crystal in VASP (4 atoms): 208 s on 32 vCPUs (AMD EPYC).", "r²SCAN+rVV10, PBEsol, LDA, RPBE, TASK band edges of the film's bulk crystal in VASP (4 atoms): 60 s on 32 vCPUs (AMD EPYC).", "HSE06 band edges of the film's bulk crystal in VASP (4 atoms): 144 s on 32 vCPUs (AMD EPYC).", "r²SCAN+rVV10 Berry phases and PBEsol optical permittivity of the film's bulk crystal in VASP (4 atoms): 251 s on 32 vCPUs (AMD EPYC).", "r²SCAN+rVV10 relaxation of an electrode's bulk crystal in VASP (8 atoms): 642 s on 16 vCPUs (AMD EPYC).", "search for an interface's structure with the learned potential PET-MAD, 2 runs (15 atoms): 67 to 81 s each on 32 vCPUs (AMD EPYC, Intel Xeon).", "first relaxation of a capacitor with the learned potential PET-MAD (23 atoms): 11 s on 8 vCPUs (AMD EPYC).", "r²SCAN+rVV10 relaxation of a capacitor in VASP, with steps from PET-MAD (23 atoms): 2,394 s on 32 vCPUs (AMD EPYC).", "r²SCAN+rVV10 single point of a capacitor in VASP, with Bader charges by critic2 (23 atoms): 262 s on 32 vCPUs (AMD EPYC).", "PBEsol, LDA, RPBE single points of a capacitor in VASP (23 atoms): 211 s on 32 vCPUs (Intel Xeon).", "PBEsol single point of a capacitor in VASP (23 atoms): 160 s on 32 vCPUs (AMD EPYC).", "r²SCAN+rVV10 single point of a capacitor with spin in VASP (23 atoms): 375 s on 32 vCPUs (AMD EPYC).", "r²SCAN+rVV10 band edges and Berry phase of a crystal that repeats the film's middle in VASP (4 atoms): 49 s on 32 vCPUs (AMD EPYC)."]}